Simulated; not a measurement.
{"formula": "Ca2SnO2S2", "space_group": "C2/m", "property": "surface energy and band edges", "of": {"face": "(1 1 1)", "termination": "O, with S at 0.38 Å beneath it as cut"}, "method": {"name": "r²SCAN on a slab, with HSE06 for the band edges that are marked so", "program": "dft", "known_error": "In our tests on ten faces, ionisation energies were on average 0.4 eV off in HSE06 and 0.8 in r²SCAN, and up to 1.1 and 1.7 too low (MgO), and seven faces' affinities 0.3 and 0.4 eV off on average, and up to 0.9 and 1.2; the surface energy is untested."}, "notes": ["The cut breaks 4.3 Ca–O (2.27 Å), 4.3 Ca–S (3.06 Å) and 4.3 Sn–S (2.61 Å) bonds per nm², besides 4.3 Ca–S (3.46 Å) contacts, for the two new faces together.", "The slab is bare and stoichiometric. A learned potential (PET-OMat) chose its cut and starting positions, from which r²SCAN relaxed it, with its middle held. A reconstruction may have been missed.", "The values leave out spin–orbit coupling.", "The remaining notes are on the crystal's structure and ground state.", "The gap in r²SCAN is typically 20 to 30% too narrow, by our tests."], "values": {"surface_energy_J_per_m2": 0.63, "ionisation_energy_eV": 5.42, "electron_affinity_eV": 2.66, "ionisation_energy_hse06_eV": 5.82, "electron_affinity_hse06_eV": 2.41, "gap_at_face_eV": 2.76, "tensile_surface_stress_averaged_over_directions_N_per_m": 0.8, "outer_atoms_move_out_from_slab_middle_A": {"O": -0.09}}, "structure": {"cell": {"a": 11.977, "b": 3.708, "c": 6.76, "beta": 122.36}, "sites": [["Ca", "4i", 0.1956, 0, 0.7405], ["Sn", "2a", 0, 0, 0], ["O", "4i", 0.1849, 0, 0.0724], ["S", "4i", 0.436, 0, 0.6849]], "relaxed_in": "r²SCAN", "starting_structure": "a calculated one from the Alexandria database", "slab": {"atoms": 42, "thickness_A": 16.5, "surface_cell": {"a": 6.27, "b": 7.71, "gamma": 72.2}}}, "ground_state": {"method": "r²SCAN", "program": "dft", "energy_above_hull_meV_per_atom": 64, "magnetic_order": "none"}, "run_times": {"this_property": ["The learned potential PET-OMat, first guess at the structure, which DFT may not use (7 atoms): 11 s on 4 vCPUs (AMD EPYC).", "The learned potential PET-OMat, screening and relaxations of candidate slabs, 3 runs (at most 128 atoms): from 38 s (1 face) to 4.5 min (14 faces) on 16 vCPUs (AMD EPYC), summing to 6.0 min.", "r²SCAN relaxation in a fixed cell, 6 runs (cell with vacuum): from 12 s (28 atoms, 15 k-points, 4 steps) to 27 s (42 atoms, 9 k-points, 6 steps) on 16 vCPUs (AMD EPYC), summing to 99 s.", "r²SCAN single point, 7 runs: from 8 s (7 atoms, 108 k-points) to 23 s (21 atoms, 36 k-points, cell with vacuum) on 4 vCPUs (AMD EPYC), summing to 1.7 min.", "r²SCAN single point, 5 runs (cell with vacuum): from 12 s (21 atoms, 36 k-points) to 20 s (42 atoms, 12 k-points) on 16 vCPUs (AMD EPYC), summing to 79 s.", "r²SCAN single point with band energies, 3 runs (cell with vacuum): from 20 s (28 atoms, 36 k-points, bands at 32 k-points) to 41 s (42 atoms, 12 k-points, bands at 20 k-points) on 16 vCPUs (AMD EPYC), summing to 85 s.", "r²SCAN single point with band energies, 2 runs (7 atoms, bands at 1 k-point): 5 s (72 k-points) and 5 s (54 k-points) on 4 vCPUs (AMD EPYC).", "HSE06 single point with band energies (7 atoms, 72 k-points, bands at 4 k-points): 11 s on 16 vCPUs (AMD EPYC).", "HSE06 single point, 3 runs (cell with vacuum): from 24 s (21 atoms, 8 k-points) to 26 s (28 atoms, 4 k-points) on 16 vCPUs (AMD EPYC), summing to 75 s.", "Together these used 3.3 vCPU-hours.", "These runs were for 3 cuts of its faces together."]}}